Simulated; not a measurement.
{"title": "Selective deposition: a molecule's loss from a full layer of MeSH [methanethiol] on amorphous Al₂O₃ with 7.2 OH per nm², by heat", "notation": "A star marks what is bound to the surface. Where an atom or a bond is called the face's, it may be the layer's.", "scope": "Only a few sorts of loss were searched, and “the by-product” is whatever leaves the layer. The molecule's going back as it came isn't among them. A step that takes a proton of the face's was tried only for a molecule with one nearby. No other isomer of what leaves was searched.", "series": [{"series": "Selective deposition: a molecule's loss from a layer of MeSH [methanethiol] on each surface, by heat", "what_changes": "the surface"}, {"series": "Selective deposition: a molecule's loss from a layer of each inhibitor on amorphous Al₂O₃ with 7.2 OH per nm², by heat", "what_changes": "the inhibitor"}], "method": {"slab": "The slab was cut from a glass that the learned potential PET-MAD-S 1.6 quenched from the melt, and that r²SCAN+rVV10 relaxed to zero stress. Its lower part is held, and carries three split water molecules. That potential placed the water, and annealed the slab, and r²SCAN+rVV10 then chose among several forms. It carries a layer of CH₃S from MeSH, held by S–Al bonds, in place of some of the face's OH (MeSH + OH* → CH₃S* + H₂O), with 5 in the cell, or 4.5 per nm². Learned potentials proposed that packing, and it's full by our own criterion. For each sort of loss up to three molecules were tried, from the half that the potential finds better held (or the nearest pairs, for a disulfide), and the easiest is given. A weaker one may go sooner, and the last ones later. For this record DFT relaxed all but the 52 held atoms of the slab's 126 (Al₃₆C₅H₂₄S₅O₅₆), in a periodic cell of 10.36 by 10.70 Å at 90° (1.11 nm²) that is 30 Å high.", "dft": "Plane-wave PAW DFT, with a cutoff of 540 eV (around which the plane waves fade out), the Γ point alone, Gaussian smearing of 0.01 eV and a dipole correction. Each gas is one molecule in a box, at the same cutoff. Structures were converged on r²SCAN+rVV10's own forces, to 0.03 eV/Å unless a doubt says otherwise, by our optimiser, in which a learned potential only chooses the next point. Each energy is then a single point with a search for lower electronic states, magnetic ones included. The values in HSE06-D3(BJ), optB88-vdW, rev-vdW-DF2 and ωB97M-V are such single points on r²SCAN+rVV10's structures, and not those methods' own minima or saddles.", "search_for_reactions": "The sorts of reaction were chosen by rule, from the molecule's groups and the face's sites. Each was searched with the potential PET-MAD (PET-MAD-S 1.6, learned from r²SCAN without spin), with D3(BJ) added, from many conformers at a few sites of each kind, by climbing from half-made bonds and by driving them. DFT followed the likeliest paths of the likeliest sorts, going by their tops and by how firmly their products are held. A product is its own path's, and a lower one may lie at another site. A saddle has a negative curvature in DFT, and was followed down on both sides. No barrier was searched for between the layer and a path's own start. A lower path, or another reaction altogether, may exist.", "warnings": "The optimiser's points go through the program's interface for dynamics, which can warn of a trajectory's energy whenever the search jumps to an unrelated structure. A real change of electronic state at a given structure shows against its single point, and is then listed as a doubt.", "states": "All of these are r²SCAN+rVV10's, unless a key names another method. An atom's number is its place in the cell, and a bonded neighbour is any atom within about 1.3 times the sum of the covalent radii, which at a saddle can be a mere contact. Energies count from the surface before the step, with any arriving gas far away. An imaginary wavenumber is from DFT's curvature along a direction that the optimiser's model gave, so its size is a lower limit. A slab's gap and edges are those of the whole thin slab at its k-points, surface states and underside included, so they aren't the material's own. Where a molecule has no bound empty level, its LUMO is a state of its box. The dipole is the whole cell's, and is positive where its positive end is on top. Positions are those of the molecule and the atoms that hold it, with the vacuum along +z."}, "known_errors": ["This method's transition states missed our check against measurements: r²SCAN+rVV10 put 18 of 19, mostly of small molecules on silicon and metals, lower against the gas than experiments do, and was off by 0.38 eV on average (76% of their mean size, or 3.7 decades in a rate at 250 °C), and rev-vdW-DF2 by 0.30 eV (59%). A second check judged r²SCAN+rVV10's mean errors by pass marks that we fixed beforehand. Its measurements are mostly of small molecules, and its desorptions mostly of weakly bound ones, near 200 K. The 55 free-energy barriers to desorption from metals were 22% off, mostly too high, which passes, but is no better than guessing one value for all (rev-vdW-DF2 was 30% off, mostly too low, and misses). Without Au and Ag r²SCAN+rVV10's error is 32%, which would miss. The 31 on bare oxides and graphite were 18% off, which passes (rev-vdW-DF2 was 29% off, and misses). The 20 prefactors of desorption were 1.5 decades off, mostly too high, which only just passes, but is no better than guessing one value for all. The 16 free-energy barriers to a first reaction on metals were 26% off, mostly too low, which misses (rev-vdW-DF2 was 26% off, mostly too low, and misses). The 14 free-energy barriers to a layer's decomposition on metals were 51% off, mostly too high, which misses, and is no better than guessing one value for all (rev-vdW-DF2 was 50% off, and misses). The worst was four times too high, in a perfect layer that left its fragments no free site, and 3 more layers gave no value. The 10 chances that a precursor reacts at a collision were 4.2 decades off, too high in 8, which misses, and is no better than guessing one value for all (rev-vdW-DF2 was 4.0 decades off, too high in 8, and misses). About half of those references are our estimates from the dose that saturates a face, whereas the calculation is for its best site. The 12 chances that H₂ or CH₄ reacts at a collision with a metal were 1.6 decades off, too high in 12, which passes (rev-vdW-DF2 was 1.0 decades off, too high in 10, and passes). The 43 full layers' densities were 27% off, which misses. On metals the outcome was right for 42 of 43 molecules that react on heating, and 18 of 27 that leave whole, which misses. Another 5 of its slowest cases hadn't ended. No rate was checked for a precursor of Mo, Ru or Hf, on a native oxide, or for any precursor on a layer.", "Outside the rates, energies are electronic ones, extrapolated to no smearing, with no zero-point, thermal or entropy terms and no spin–orbit coupling. They hold for this slab and coverage, and the slab's size wasn't varied for this case.", "The layer is one small, perfect patch, and its neighbours' rearranging adds noise to every energy. A molecule beside a gap, a step or an earlier loss may go much sooner. One that has made further bonds to the face or to its neighbours, which this layer leaves out, may go much later.", "These are calculated steps on ideal slabs, and no forecast of whether or where a film grows, even where the methods agree. A rule that we built on such steps called 22 of 50 published cases of selective deposition rightly (44%), where always saying “no selectivity” gets 25.", "The Al₂O₃ slab isn't in its lowest form. The values here count from the slab as it was prepared, unless they say otherwise."], "doubts": ["This is one patch of 1.1 nm² of one glass, whose sites differ from each other and from other patches'."], "reactions": [{"sort": "leaving with a proton of the face's", "equation": "CH₃S* + H* → MeSH", "reacting_bonds": {"where_the_path's_search_began": "with the proton of an OH bonded to two Al, for the third molecule that was tried", "bonds_to_form": ["H99–S113"], "bonds_to_break": ["O98–H99"], "bonds_free_to_break_or_stay": ["S113–Al87"]}, "outcome": "One saddle was found on the path.", "doubts": ["Some of these results are doubtful; see the notes after them."], "values": [{"quantity": "energy of the highest saddle, from the surface before it", "eV": {"r²SCAN+rVV10": 0.96, "HSE06-D3(BJ)": 0.97, "optB88-vdW": 0.91, "rev-vdW-DF2": 0.9, "ωB97M-V": 1.07}, "agreement": "The slab's 5 methods with dispersion agree on the sign, and span 0.17 eV, or 18% of r²SCAN+rVV10's value."}, {"quantity": "reaction energy with all the products on the surface, from the surface before it", "eV": {"r²SCAN+rVV10": 0.78, "HSE06-D3(BJ)": 0.76, "optB88-vdW": 0.8, "rev-vdW-DF2": 0.8, "ωB97M-V": 0.79}, "agreement": "The slab's 5 methods with dispersion agree on the sign, and span 0.04 eV, or 5% of r²SCAN+rVV10's value."}, {"quantity": "reaction energy with the by-product in the gas, from the surface before it", "eV": {"r²SCAN+rVV10": 1.87, "HSE06-D3(BJ)": 1.89, "optB88-vdW": 1.95, "rev-vdW-DF2": 1.85, "ωB97M-V": 1.89}, "agreement": "The slab's 5 methods with dispersion agree on the sign, and span 0.10 eV, or 5% of r²SCAN+rVV10's value."}, {"quantity": "desorption energy of the by-product, which includes the surface's relaxation afterwards, with no barrier searched for", "eV": {"r²SCAN+rVV10": 1.09, "HSE06-D3(BJ)": 1.13, "optB88-vdW": 1.15, "rev-vdW-DF2": 1.04, "ωB97M-V": 1.09}, "agreement": "The slab's 5 methods with dispersion agree on the sign, and span 0.11 eV, or 10% of r²SCAN+rVV10's value."}], "states": [{"state": "the path's start", "is": "a minimum", "energy_eV": 0.0, "lengths_Å": {"H99–S113": 2.95, "O98–H99": 0.96, "S113–Al87": 2.21}}, {"state": "the saddle", "is": "a saddle", "energy_eV": 0.96, "lengths_Å": {"H99–S113": 1.43, "O98–H99": 1.7, "S113–Al87": 2.39}, "angles_deg": {"O98–H99–S113": 168, "Al87–S113–H99": 89}, "imaginary_wavenumber_per_cm": 91, "bonded_neighbours_Å": {"Al87": "O88 1.75, O71 1.78, O81 1.80, S113 2.39", "O98": "Al83 1.76, Al75 1.78", "H99": "S113 1.43", "S113": "H99 1.43, C112 1.82, Al87 2.39"}, "bader_charges_e": {"Al87": 2.56, "O98": -1.63, "H99": 0.27, "S113": -0.39}, "gap_eV": {"r²SCAN+rVV10": 2.95, "HSE06-D3(BJ)": 3.68}, "dipole_e_Å": -0.22}, {"state": "the path's end", "is": "a minimum", "energy_eV": 0.78, "lengths_Å": {"H99–S113": 1.35, "O98–H99": 2.6, "S113–Al87": 2.5}, "bonded_neighbours_Å": {"Al87": "O71 1.81, O88 1.82, O81 1.84, O78 2.04, O56 2.14, S113 2.50", "O98": "Al83 1.73, Al75 1.74", "H99": "S113 1.35", "S113": "H99 1.35, C112 1.81, Al87 2.50"}, "bader_charges_e": {"Al87": 2.58, "O98": -1.68, "H99": 0.06, "S113": -0.15}, "gap_eV": {"r²SCAN+rVV10": 2.81, "HSE06-D3(BJ)": 3.52}, "dipole_e_Å": -0.32, "other_bonds_since_the_reactants": "O56–Al87 and O78–Al87 formed, and Al75–O79 parted"}, {"state": "the surface after the step", "is": "a minimum", "bonded_neighbours_Å": {"Al87": "O71 1.80, O88 1.81, O81 1.82, O56 1.90, O78 1.98", "O98": "Al83 1.73, Al75 1.74"}, "bader_charges_e": {"Al87": 2.59, "O98": -1.68}, "gap_eV": {"r²SCAN+rVV10": 2.41, "HSE06-D3(BJ)": 3.12}, "band_edges_from_the_vacuum_eV": {"r²SCAN+rVV10": {"highest_filled": -5.19, "lowest_empty": -2.79}, "HSE06-D3(BJ)": {"highest_filled": -5.72, "lowest_empty": -2.6}}, "dipole_e_Å": -0.69, "other_bonds_since_the_reactants": "O56–Al87 and O78–Al87 formed, and Al75–O79 parted"}, {"state": "the leaving gas", "is": "a molecule of CH₄S", "lengths_Å": {"H99–S113": 1.34}, "bonded_neighbours_Å": {"H99": "S113 1.34", "S113": "H99 1.34, C112 1.81"}, "bader_charges_e": {"H99": -0.05, "S113": 0.02}, "homo_lumo_gap_eV": {"r²SCAN+rVV10": 5.4, "HSE06-D3(BJ)": 5.78}}], "positions_Å": {"the saddle": "O71 8.72 6.62 15.98; Al75 9.26 2.45 16.01; O81 6.05 4.76 14.89; Al83 8.11 0.15 15.89; Al87 7.58 5.29 15.66; O88 8.74 4.02 15.36; O98 7.75 1.71 16.61; H99 7.08 3.11 17.29; C112 8.09 4.69 18.93; S113 6.75 4.43 17.74; H114 9.04 4.36 18.52; H115 8.12 5.76 19.15; H116 7.85 4.15 19.85", "the surface after the step": "O56 8.62 5.93 13.50; O71 8.81 6.65 15.94; Al75 8.91 2.53 16.07; O78 6.48 7.17 14.80; O81 6.05 4.73 14.91; Al83 8.02 10.81 15.80; Al87 7.64 5.58 15.09; O88 8.68 4.10 15.28; O98 7.48 1.61 16.39"}, "notes_on_the_results": {"doubts": ["Its top has no imaginary vibration among the atoms that were moved, so it's very flat, or needs more of the face to move."]}}], "rates": {"about": "Rates are by transition-state theory, from each named method's energies on r²SCAN+rVV10's structures, with a value for each temperature. The spread is the range of the methods' logarithms. rev-vdW-DF2 and optB88-vdW are close kin, so their agreement shows little. Gases are ideal, with their translation, rigid rotation, symmetry number and spin. Calculated vibrations are r²SCAN+rVV10's harmonic ones, of the whole molecule and of the surface's light atoms that it engages. A small imaginary one counts as real, and any under 50 cm⁻¹ is raised to that. Estimated vibrations come from a rule of ours, which turns a gas's rigid motions into soft vibrations and is fitted to calculated ones, so their prefactors are only typical ones. On 919 calculated states, most of them outside that fit, it misses the free energy's thermal part by 12% on average (about 13-fold in a rate at 280 °C), and by far more with bulky ligands, so it's shifted to match a like calculated state where there is one. Every site is taken to cover 0.2 nm², to match the calculated one, to ignore its neighbours and to trap each molecule that strikes it while it's empty. Desorption follows from that by detailed balance. “At once” marks a constant over kT/h, about 10¹³ s⁻¹, where this theory fails and no spread is given. A reaction's rate is how fast an unreacted site is converted for good, if that were its only reaction. A layer's group that leaves as a molecule counts as lost only once it's in the gas. Tunnelling, other conformers and a weakly bound molecule's free gliding are left out, so the spread isn't the whole error. These are single steps on an ideal face, and not rates of growth.", "celsius": [150, 250, 350, 450], "reactions": [{"equation": "CH₃S* + H* → MeSH", "vibrations": "calculated and estimated", "over_its_transition_state": {"log10_prefactor_per_second_at_250_C": 13.5, "arrhenius_activation_energy_eV_at_250_C": {"r²SCAN+rVV10": 1.01, "rev-vdW-DF2": 0.94, "optB88-vdW": 0.95, "HSE06-D3(BJ)": 1.02, "ωB97M-V": 1.11}, "log10_rate_constant_per_second": {"r²SCAN+rVV10": [1.5, 3.7, 5.3, 6.5], "rev-vdW-DF2": [2.2, 4.4, 5.8, 6.9], "optB88-vdW": [2.1, 4.3, 5.8, 6.8], "HSE06-D3(BJ)": [1.4, 3.7, 5.3, 6.4], "ωB97M-V": [0.2, 2.8, 4.5, 5.7], "spread": [2.0, 1.6, 1.3, 1.2]}}, "log10_reverse_rate_constant_per_second": {"r²SCAN+rVV10": [10.2, 10.8, 11.3, 11.6], "rev-vdW-DF2": [11.3, 11.7, 12.0, 12.2], "optB88-vdW": [11.1, 11.5, 11.9, 12.1], "HSE06-D3(BJ)": [9.9, 10.6, 11.1, 11.4], "ωB97M-V": [9.1, 10.0, 10.6, 11.0], "spread": [2.2, 1.7, 1.4, 1.2]}, "desorption_of_its_by_product": {"log10_prefactor_per_second_at_250_C": 17.0, "arrhenius_activation_energy_eV_at_250_C": {"r²SCAN+rVV10": 0.97, "rev-vdW-DF2": 0.93, "optB88-vdW": 1.04, "HSE06-D3(BJ)": 1.02, "ωB97M-V": 0.98}, "log10_rate_constant_per_second": {"r²SCAN+rVV10": [5.3, 7.6, 9.1, 10.1], "rev-vdW-DF2": [5.9, 8.0, 9.4, 10.4], "optB88-vdW": [4.6, 6.9, 8.5, 9.7], "HSE06-D3(BJ)": [4.8, 7.1, 8.7, 9.8], "ωB97M-V": [5.3, 7.5, 9.0, 10.1], "spread": [1.3, 1.1, 0.9, 0.7]}}, "log10_rate_per_site_per_second": {"r²SCAN+rVV10": [-3.4, 0.5, 3.1, 5.0], "rev-vdW-DF2": [-3.2, 0.7, 3.3, 5.1], "optB88-vdW": [-4.4, -0.3, 2.4, 4.4], "HSE06-D3(BJ)": [-3.7, 0.3, 2.9, 4.8], "ωB97M-V": [-3.6, 0.3, 2.9, 4.8], "spread": [1.2, 1.0, 0.9, 0.7]}}]}, "run_times": ["r²SCAN+rVV10 relaxation, with the learned potential PET-MAD choosing the steps, 2 runs (120 to 126 atoms): 41 to 57 s each on 16 vCPUs (AMD EPYC).", "r²SCAN+rVV10 single point, with a search for lower electronic states, 6 runs (120 to 126 atoms): 42 to 154 s each on 16 vCPUs (AMD EPYC, Intel Xeon).", "search for the step's paths with the learned potential PET-MAD and D3(BJ) (126 atoms): 3,635 s on 32 vCPUs (AMD EPYC).", "r²SCAN+rVV10 search for saddles and their ends in the DFT code, with the learned potential PET-MAD choosing the steps (126 atoms): 512 s on 16 vCPUs (AMD EPYC).", "r²SCAN+rVV10 relaxation of a molecule in the DFT code, with the learned potential PET-MAD choosing the steps (6 atoms): 54 s on 8 vCPUs (Intel Xeon).", "r²SCAN+rVV10 single point of a molecule in the DFT code, with a search for lower electronic states (6 atoms): 80 s on 8 vCPUs (Intel Xeon).", "rev-vdW-DF2 single point of a molecule in the DFT code, with a search for lower electronic states (6 atoms): 16 s on 8 vCPUs (AMD EPYC).", "optB88-vdW single point of a molecule in the DFT code, with a search for lower electronic states (6 atoms): 15 s on 8 vCPUs (AMD EPYC).", "HSE06-D3(BJ) single point of a molecule in the DFT code, with a search for lower electronic states (6 atoms): 113 s on 8 vCPUs (Intel Xeon).", "ωB97M-V single point of a molecule in the DFT code, with a search for lower electronic states (6 atoms): 255 s on 8 vCPUs (Intel Xeon).", "rev-vdW-DF2 single point, with a search for lower electronic states (126 atoms): 64 s on 16 vCPUs (Intel Xeon).", "optB88-vdW single point, with a search for lower electronic states (126 atoms): 95 s on 16 vCPUs (Intel Xeon).", "HSE06-D3(BJ) single point, with a search for lower electronic states (126 atoms): 198 s on 16 vCPUs (Intel Xeon).", "ωB97M-V single point, with a search for lower electronic states (126 atoms): 457 s on 16 vCPUs (AMD EPYC).", "rev-vdW-DF2 single points on 3 structures in the DFT code, with a search for lower electronic states (126 atoms): 129 s on 16 vCPUs (Intel Xeon).", "optB88-vdW single points on 3 structures in the DFT code, with a search for lower electronic states (126 atoms): 157 s on 16 vCPUs (Intel Xeon).", "HSE06-D3(BJ) single points on 3 structures in the DFT code, with a search for lower electronic states (126 atoms): 1,161 s on 16 vCPUs (Intel Xeon).", "ωB97M-V single points on 3 structures in the DFT code, with a search for lower electronic states (126 atoms): 3,805 s on 16 vCPUs (Intel Xeon).", "r²SCAN+rVV10 force constants by finite differences in the DFT code, 5 runs (120 to 126 atoms): 115 to 1,231 s each on 16 vCPUs (Intel Xeon).", "r²SCAN+rVV10 force constants by finite differences in the DFT code (6 atoms): 193 s on 8 vCPUs (Intel Xeon)."]}